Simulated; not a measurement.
{"formula": "Ta6Mo3Ir", "space_group": "P2_1/m", "property": "Mössbauer parameters", "of": {"nucleus": "193Ir"}, "method": {"name": "r²SCAN", "program": "dft", "known_error": "These runs use's own PAW data, which differ from the ground state's."}, "notes": ["Spin–orbit coupling is left out, which can move the gradients at and beside Ta and Ir. In our tests it moved some heavy elements' by next to nothing, and Bi's in Bi₂Se₃ by over half."], "structure": {"cell": {"a": 7.891, "b": 4.569, "c": 9.655, "beta": 105.87}, "sites": [["Ta", "2e", 0.0455, 0.25, 0.3985], ["Ta", "2e", 0.2489, 0.25, 0.9959], ["Ta", "2e", 0.3503, 0.25, 0.2959], ["Ta", "2e", 0.4452, 0.25, 0.5995], ["Ta", "2e", 0.6544, 0.25, 0.1992], ["Ta", "2e", 0.8574, 0.25, 0.8041], ["Mo", "2e", 0.1532, 0.25, 0.7018], ["Mo", "2e", 0.7472, 0.25, 0.5018], ["Mo", "2e", 0.9486, 0.25, 0.0999], ["Ir", "2e", 0.5507, 0.25, 0.9009]], "relaxed_in": "r²SCAN", "starting_structure": "a calculated one from the Alexandria database"}, "values": {"sites": {"Ir": {"isomer_shift_mm_per_s": 1.24, "quadrupole_splitting_mm_per_s": -1.55, "Vzz_1e21_V_per_m2": -10.0, "asymmetry": 0.09, "Vzz_axis": "at 53° to its shortest bond (to Ta)"}}}, "ground_state": {"method": "r²SCAN", "program": "dft", "energy_above_hull_meV_per_atom": 47, "magnetic_order": "none"}, "notes_on_the_results": {"notes": ["The parameters are for atoms at rest. Velocities are for the γ ray of 73 keV. The splitting has the sign of eQVzz, for the ground level's tabulated quadrupole moment Q of +751 mb (Stone, IAEA, INDC(NDS)-0833, 2021).", "By Löwdin's projections in the DFT code, Ir's d orbitals hold 7.85 electrons, and dxy + dx²−y² − (dxz + dyz)/2 − dz² is +0.01, with z along the axis of Vzz. These counts move charge from anions to cations, so they compare only between sites with like neighbours, and to about 0.03 electron. A positive imbalance makes Vzz more positive, but uneven p orbitals, which aren't counted, often outweigh it.", "The isomer shift is against Ir metal, from the density at the nucleus by a straight line that is fitted to the measured shifts of 7 sites. So few sites make the known error itself unsure, and five of them are complex ions, which we calculated in salts of our own choice."]}, "run_times": {"this_property": ["r²SCAN single point with electric field gradients (20 atoms, 540 k-points): 84 s on 16 vCPUs (Intel Xeon).", "r²SCAN single point with electric field gradients on a coarser k-mesh as a check (20 atoms, 270 k-points): 3.1 min on 4 vCPUs (Intel Xeon).", "r²SCAN single point (20 atoms, 270 k-points): 43 s on 16 vCPUs (Intel Xeon).", "Together these used 46 vCPU-minutes."]}}